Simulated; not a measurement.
{"material": "amorphous Al₄₅Sr₃₃Hf₂₂ oxide", "family": "amorphous high-κ oxides", "design": {"base": "Al", "second": "Hf", "second_percent": 22, "third": "Sr", "third_percent": 33, "fourth": null, "fourth_percent": 0, "nitrogen": 0}, "nominal_atomic_percent": {"Al": 18.4, "Hf": 9.0, "O": 59.1, "Sr": 13.5}, "method": "One cell of this glass, which learned potentials quenched from the melt and DFT then relaxed. One cell's values scatter about the glass's. Springs kept the hot anions from pairing. So fast a quench leaves more disorder than a real glass has, and the composition may really crystallise or unmix. VASP then calculated the cells in r²SCAN+rVV10 at one k-point, without spin. A learned potential proposes how the ions follow a strain or a field, and directions in which it slides are pinned. That can leave one cell's modulus a fifth too high. The moduli are Voigt's averages, an upper bound. Neighbours are counted within 1.32 times the cation's usual distance to its three nearest anions, and their means are over the cations. The mean bond length averages each kind of bond's median. The formation energy is from the elements' crystals and molecules, with no correction. The electrons' responses are plain r²SCAN's. The spectrum is of independent electrons on a finer mesh, with the empty bands raised by HSE06's shift. Tauc's line is fitted where α is 30,000 to 200,000 per cm, and no gap is given where it ends well below the cells' lowest transitions. The index is at 633 nm, from ε∞ in a finite field, with that spectrum's dispersion.", "check_against_measurements": {"summary": "Against measurements on dense films and bulk glasses of oxides and oxynitrides, this method's mean error, and its root-mean-square error in a change, were: density 1% low and 5% (45 cases); Young's modulus 18% low and 21% (29 cases); index 1% high and 3% (34 cases); dielectric constant κ 3% low and 37% (76 cases); Tauc gap 13% low and 23% (31 cases, and 1 with no value). Over amorphous materials of all sorts, they were 1% high and 2% for 50 bond lengths, and 1% high and 13% for 53 coordination numbers. No formation energy or thermal conductivity was compared.", "properties": {"density": {"bar": "met", "least_change_taken_as_resolved": "12%"}, "Young's modulus": {"bar": "missed, with an error in a change of 21% (23% among films), against a bar of 11% and 64% for predicting no change", "least_change_taken_as_resolved": "26%"}, "refractive index": {"bar": "missed, with an error in a change of 4.1% among films, against a bar of 3.5% and 19% for predicting no change", "least_change_taken_as_resolved": "7%"}, "dielectric constant κ": {"bar": "missed, with an error in a change of 37% (45% among films), against a bar of 15% and 90% for predicting no change", "least_change_taken_as_resolved": "57%"}, "Tauc gap": {"bar": "missed, with an error in a change of 23%, against a bar of 9% and 39% for predicting no change", "least_change_taken_as_resolved": "26%"}, "mean bond length": {"bar": "missed, with an error in a change of 2.7% among films, against a bar of 2% and 22% for predicting no change", "least_change_taken_as_resolved": "4%"}, "mean coordination number": {"bar": "missed, with an error in a change of 13% (15% among films), against a bar of 10% and 69% for predicting no change", "least_change_taken_as_resolved": "17%"}}}, "atoms_in_the_cell": {"Al": 18, "Hf": 9, "O": 59, "Sr": 14}, "density_g_per_cm3": 4.894, "youngs_modulus_gpa": 94.629, "mean_coordination": 5.244, "mean_bond_length_angstrom": 2.189, "formation_energy_ev_per_atom": -3.377, "static_dielectric_constant": 10.937, "refractive_index": 1.759, "tauc_gap_ev": 5.648, "bulk_modulus_gpa": 69.297, "shear_modulus_gpa": 37.185, "electronic_dielectric_constant": 3.026, "hse06_gap_between_levels_at_gamma_ev": 5.17, "failures": [], "structure_from_the_learned_potential": {"cubic_cell_side_angstrom": 11.313, "positions_angstrom": {"Al": [[7.064, 0.595, 4.817], [1.85, 2.164, 4.881], [6.962, 7.53, 9.018], [10.511, 10.478, 8.556], [10.955, 3.615, 9.155], [8.42, 2.879, 10.721], [9.89, 7.906, 9.599], [5.711, 3.53, 5.636], [3.296, 6.084, 1.237], [8.715, 5.262, 1.582], [0.233, 6.466, 0.728], [1.501, 11.275, 6.345], [7.927, 8.265, 0.415], [3.792, 8.394, 3.475], [3.452, 2.949, 1.859], [8.598, 6.129, 4.501], [1.09, 0.781, 9.166], [2.124, 8.256, 5.852]], "Hf": [[7.213, 9.381, 3.494], [2.273, 4.086, 10.131], [10.231, 0.297, 3.953], [8.055, 4.982, 7.852], [4.009, 1.836, 7.892], [3.662, 0.911, 11.026], [10.752, 8.39, 3.481], [1.612, 9.705, 1.462], [4.435, 8.555, 10.738]], "O": [[2.279, 9.788, 6.668], [0.707, 0.705, 4.86], [2.818, 2.346, 3.401], [4.658, 6.753, 0.394], [7.631, 3.539, 9.305], [9.874, 3.868, 7.817], [5.574, 0.74, 7.867], [5.204, 4.948, 4.763], [10.447, 5.283, 1.395], [2.302, 2.855, 0.52], [3.523, 5.329, 9.436], [3.183, 6.939, 2.752], [11.197, 10.345, 2.477], [8.736, 1.055, 5.117], [11.259, 11.107, 10.053], [8.191, 9.331, 1.757], [4.391, 3.473, 6.859], [1.793, 5.586, 0.437], [9.367, 9.75, 4.285], [6.647, 10.294, 5.361], [1.088, 2.529, 9.142], [6.951, 0.118, 3.104], [8.144, 4.938, 3.257], [6.336, 5.949, 8.566], [8.64, 6.872, 8.925], [2.86, 9.785, 2.953], [5.955, 1.963, 4.791], [9.852, 1.502, 2.483], [4.031, 4.58, 1.887], [2.516, 8.607, 0.05], [1.131, 3.689, 5.13], [0.835, 8.584, 4.734], [7.928, 1.265, 11.13], [10.716, 8.75, 8.283], [4.677, 1.795, 1.322], [4.797, 10.598, 10.925], [7.878, 6.675, 1.057], [2.729, 1.269, 6.235], [0.726, 4.989, 9.186], [7.575, 7.548, 4.258], [7.888, 3.959, 0.711], [2.158, 0.144, 0.718], [5.401, 8.799, 2.912], [2.813, 0.469, 9.119], [4.074, 8.195, 8.895], [0.449, 7.872, 1.802], [0.338, 0.231, 7.612], [3.773, 8.085, 5.193], [10.175, 3.023, 10.6], [6.541, 8.297, 10.588], [9.014, 9.064, 10.576], [8.92, 10.926, 8.103], [1.931, 6.718, 6.657], [10.25, 6.609, 4.138], [4.007, 2.665, 9.786], [6.739, 8.813, 7.925], [11.074, 7.166, 10.559], [7.17, 3.788, 6.562], [8.769, 6.021, 6.246]], "Sr": [[4.444, 0.304, 3.205], [0.053, 3.084, 1.482], [9.648, 11.084, 0.581], [5.678, 4.633, 10.52], [8.61, 8.824, 6.56], [7.401, 2.342, 2.377], [4.806, 9.76, 6.99], [8.407, 1.828, 7.429], [2.904, 5.158, 4.369], [11.224, 5.358, 6.304], [5.956, 6.207, 2.796], [1.684, 7.383, 9.11], [4.341, 6.032, 7.265], [7.005, 10.787, 9.625]]}}, "structure_relaxed_by_dft": {"cubic_cell_side_angstrom": 11.309, "positions_angstrom": {"Al": [[7.061, 0.594, 4.812], [1.847, 2.165, 4.89], [6.959, 7.525, 9.033], [10.503, 10.472, 8.551], [10.96, 3.608, 9.138], [8.418, 2.885, 10.71], [9.892, 7.897, 9.595], [5.708, 3.533, 5.633], [3.296, 6.09, 1.235], [8.721, 5.26, 1.591], [0.239, 6.463, 0.722], [1.498, 11.266, 6.338], [7.932, 8.267, 0.42], [3.795, 8.394, 3.459], [3.451, 2.948, 1.861], [8.592, 6.127, 4.51], [1.096, 0.766, 9.165], [2.13, 8.262, 5.84]], "Hf": [[7.209, 9.372, 3.491], [2.27, 4.09, 10.128], [10.224, 0.295, 3.944], [8.054, 4.989, 7.86], [4.013, 1.835, 7.891], [3.652, 0.915, 11.027], [10.738, 8.391, 3.474], [1.604, 9.698, 1.46], [4.437, 8.554, 10.751]], "O": [[2.282, 9.782, 6.68], [0.701, 0.71, 4.86], [2.813, 2.358, 3.407], [4.667, 6.749, 0.398], [7.623, 3.534, 9.298], [9.866, 3.875, 7.811], [5.586, 0.746, 7.868], [5.198, 4.955, 4.764], [10.456, 5.271, 1.391], [2.308, 2.84, 0.519], [3.521, 5.331, 9.423], [3.173, 6.937, 2.752], [11.19, 10.344, 2.477], [8.735, 1.039, 5.12], [11.258, 11.085, 10.051], [8.199, 9.34, 1.755], [4.391, 3.473, 6.859], [1.793, 5.575, 0.445], [9.355, 9.747, 4.279], [6.64, 10.283, 5.352], [1.093, 2.516, 9.139], [6.932, 0.108, 3.103], [8.14, 4.944, 3.26], [6.33, 5.949, 8.579], [8.636, 6.855, 8.946], [2.866, 9.786, 2.938], [5.95, 1.963, 4.794], [9.827, 1.497, 2.474], [4.029, 4.579, 1.874], [2.517, 8.576, 0.066], [1.136, 3.694, 5.151], [0.839, 8.588, 4.725], [7.904, 1.281, 11.145], [10.698, 8.742, 8.266], [4.675, 1.785, 1.338], [4.789, 10.595, 10.935], [7.895, 6.678, 1.062], [2.734, 1.262, 6.232], [0.732, 4.985, 9.17], [7.563, 7.54, 4.265], [7.897, 3.97, 0.702], [2.131, 0.139, 0.694], [5.404, 8.778, 2.883], [2.82, 0.465, 9.113], [4.087, 8.203, 8.902], [0.434, 7.874, 1.79], [0.339, 0.224, 7.611], [3.78, 8.108, 5.181], [10.172, 3.002, 10.576], [6.541, 8.304, 10.597], [9.015, 9.059, 10.567], [8.91, 10.932, 8.114], [1.954, 6.72, 6.647], [10.239, 6.615, 4.137], [4.012, 2.662, 9.786], [6.743, 8.808, 7.933], [11.087, 7.162, 10.545], [7.161, 3.805, 6.561], [8.764, 6.041, 6.259]], "Sr": [[4.429, 0.313, 3.245], [0.044, 3.057, 1.461], [9.64, 11.088, 0.577], [5.674, 4.627, 10.517], [8.601, 8.826, 6.556], [7.349, 2.303, 2.306], [4.811, 9.754, 6.991], [8.396, 1.835, 7.413], [2.897, 5.152, 4.369], [11.225, 5.377, 6.315], [5.956, 6.192, 2.791], [1.702, 7.386, 9.093], [4.357, 6.031, 7.251], [6.995, 10.788, 9.628]]}}, "run_times": ["melt and quench on the learned potential PET-MAD-S 1.6 (with VASP's single points, to correct its pressure), 6 runs (97 to 100 atoms): 6,326 to 8,059 s each on 4 vCPUs (AMD EPYC).", "r²SCAN+rVV10 relaxation in VASP, 6 runs (97 to 100 atoms): 188 to 840 s each on 16 vCPUs (AMD EPYC, Intel Xeon).", "r²SCAN response to a field in VASP, 4 runs (98 to 100 atoms): 892 to 1,759 s each on 16 vCPUs (AMD EPYC, Intel Xeon).", "r²SCAN+rVV10 force constants in VASP, 4 runs (98 to 100 atoms): 432 to 800 s each on 16 vCPUs (AMD EPYC, Intel Xeon).", "r²SCAN+rVV10 elastic constants in VASP, 6 runs (97 to 100 atoms): 815 to 2,261 s each on 16 vCPUs (AMD EPYC, Intel Xeon).", "HSE06 levels in VASP, 4 runs (98 to 100 atoms): 155 to 188 s each on 16 vCPUs (AMD EPYC, Intel Xeon).", "r²SCAN optical spectrum in VASP, 4 runs (98 to 100 atoms): 323 to 684 s each on 16 vCPUs (AMD EPYC)."]}